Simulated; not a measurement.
{"formula": "C3H6N7NaO2", "space_group": "C2/c", "property": "spin–orbit splittings at the band edges", "method": {"name": "r²SCAN with spin–orbit coupling", "program": "dft", "known_error": "In our tests on 11 semiconductors with no atom heavier than tellurium, r²SCAN's split-off energies were typically 5% under the measured ones (in Carrier and Wei, arXiv:cond-mat/0403409), while its gaps are usually too narrow, and its spin splittings have had only one test against measurement (Sakano et al., arXiv:1205.3005)."}, "notes": ["The bands, and so the gap, were made self-consistent with spin–orbit coupling, with no atom moved.", "The crystal has an inversion, which with time reversal keeps every level twofold, so no band's spins are split.", "Coordinates of k are in the reciprocal axes of the conventional cell.", "The remaining notes are on the crystal's structure and ground state.", "The gap in r²SCAN+rVV10 is typically 20 to 30% too narrow, by our tests."], "structure": {"cell": {"a": 12.855, "b": 10.727, "c": 12.511, "beta": 119.43}, "sites": [["Na", "4a", 0, 0, 0], ["Na", "4e", 0, 0.0069, 0.25], ["C", "8f", 0.0028, 0.4866, 0.8769], ["C", "8f", 0.1714, 0.3464, 0.7103], ["C", "8f", 0.2117, 0.4558, 0.2291], ["O", "8f", 0.0827, 0.1407, 0.4215], ["O", "8f", 0.0818, 0.1356, 0.9116], ["N", "8f", 0.0509, 0.4002, 0.4018], ["N", "8f", 0.0837, 0.3962, 0.9149], ["N", "8f", 0.1191, 0.4617, 0.6832], ["N", "8f", 0.1687, 0.4226, 0.4585], ["N", "8f", 0.1877, 0.4572, 0.966], ["N", "8f", 0.1868, 0.0164, 0.2194], ["N", "8f", 0.2129, 0.1429, 0.2315], ["H", "8f", 0.0542, 0.2269, 0.4045], ["H", "8f", 0.0831, 0.227, 0.9147], ["H", "8f", 0.1205, 0.2609, 0.6853], ["H", "8f", 0.1663, 0.1102, 0.9583], ["H", "8f", 0.1696, 0.1457, 0.4609], ["H", "8f", 0.1976, 0.356, 0.2215]], "relaxed_in": "r²SCAN+rVV10", "starting_structure": "a measured one from the Crystallography Open Database"}, "values": {"r²SCAN_gap_without_the_coupling_eV": 4.58, "r²SCAN_gap_with_the_coupling_eV": 4.58, "valence_top_at": "zone-boundary point k = (1, 0, 0)", "conduction_bottom_at": "zone-boundary point k = (1, 0, 0)", "valence_spin_splitting_meV": 0, "valence_spin_splitting_coefficient_α_eV_Å": 0, "conduction_spin_splitting_meV": 0, "conduction_spin_splitting_coefficient_α_eV_Å": 0}, "ground_state": {"method": "r²SCAN+rVV10", "program": "dft", "energy_above_hull_meV_per_atom": 222, "magnetic_order": "none"}, "notes_on_the_results": {"notes": ["Without the coupling, neither edge is a threefold level that lies clear of the other bands, so no split-off energy is given."]}, "run_times": {"this_property": ["r²SCAN single point, 2 runs (76 atoms): 7 s (16 k-points) and 23 s (63 k-points) on 16 vCPUs (AMD EPYC).", "r²SCAN single point with band energies, 2 runs (76 atoms, 16 k-points): 21 s (bands at 25 k-points) and 39 s (bands at 59 k-points) on 16 vCPUs (AMD EPYC).", "r²SCAN+SOC single point with band energies (76 atoms, 16 k-points, with a search for the band edges over many further k-points): 43 s on 16 vCPUs (AMD EPYC).", "Together these used 35 vCPU-minutes."]}}